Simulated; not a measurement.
{"material": "P2₁/m NbSe₃(10-1) on P2₁/m HfTe₃(001)", "family": "joints between two conductors", "design": {"substrate": "HfTe3", "film": "NbSe3", "fit": 1}, "method": "One abrupt interface between two stoichiometric slabs in vacuum, at 0 K, with the film strained to the substrate. Indices are on the axes of each space group's standard setting. Each crystal was relaxed beforehand in r²SCAN+rVV10 in VASP. The learned potential PET-MAD ranked its faces and endings, and with D3 chose the arrangement, and but for magnetic metals and some other magnets set the film's thinning and inner displacements and each slab's far face, which DFT holds as they are. r²SCAN+rVV10 in our DFT code (PAW, 480 eV, dipole correction) relaxed up to 6 Å on each side of the interface, and the same atoms of each slab alone, for up to three pairs of endings. The values are those of the pair with the highest work of separation less the cost of its two cuts, which is the potential's less what the bare slabs gain in DFT.", "check_against_measurements": {"summary": "The works were compared with published values for 30 pairs. The 6 pairs of solid elements, whose values rest on estimated surface energies, were 0.27 J/m² off (root mean square), but the 24 of a metal on a carbide, nitride or boride, mostly measured as liquid drops and then raised by 28% (the median by which the solid metals' calculated surface energies exceed their liquids' measured surface tensions), were 1.3 J/m² too high on average, and their differences hardly beat predicting none (1.15 against 1.26 J/m²). The work functions of 41 faces, nearly all of elements, were 0.31 eV off, and 0.11 eV too low on average. Works between other compounds, and the distance, are unchecked. About a fifth of the library was added after this comparison: most of its magnets, ordered alloys and semimetals, every crystal of over 24 atoms, and those with Pr, Nd or a noble gas.", "properties": {"work of separation": {"bar": "missed, with an error in a change of 1.18 J/m², against a bar of 0.45 and 1.44 for predicting no change", "least_change_taken_as_resolved": "1.45 J/m²"}, "contact potential": {"bar": "missed, with an error in a change of 0.41 eV, against a bar of 0.30 and 0.82 for predicting no change", "least_change_taken_as_resolved": "0.45 eV"}}}, "warnings": ["Nothing tests how far the two crystals would react in time, or whether this interface could be grown. Other faces, endings or oxygen contents can give very different values."], "substrate": {"formula": "HfTe3", "space_group": "P2_1/m", "lattice_lengths_A": [5.902, 3.93, 10.174], "face": "(001)", "cells_in_the_ending": 1, "outer_planes_before_relaxing": "Te₂, Hf at 1.7 Å, Te at 2.8 Å", "on_the_relaxed_bare_face": "each element's outermost atom lies at a depth of 0.0 Å for Te and 1.7 Å for Hf", "bare_work_function_eV": 5.11}, "film": {"formula": "NbSe3", "space_group": "P2_1/m", "lattice_lengths_A": [10.082, 3.496, 15.575], "face": "(10-1)", "cells_in_the_ending": 1, "outer_planes_before_relaxing": "Se, Se₄ at 0.9 Å, Se at 1.5 Å, Nb₂ at 2.1 Å", "on_the_relaxed_bare_face": "each element's outermost atom lies at a depth of 0.0 Å for Se and 2.0 Å for Nb", "note": "The lattice lengths are the unstrained crystal's, and the bare levels the strained film's.", "bare_work_function_eV": 4.72}, "fit": "2 cells of NbSe₃(10-1) on 5 of HfTe₃(001), with [010] along [1-10], in 116.0 Å² and 176 atoms; the film is strained by +4.3% and +1.2% in the plane and −1.4% along its normal", "values": {"work_of_separation_J_per_m2": 0.29, "shortest_distance_across_A": 3.44, "contact_potential_eV": -0.39}, "standard_errors": {}, "definitions": {"work_of_separation_J_per_m2": "The energy to part the interface into two relaxed slabs, with the film still strained.", "shortest_distance_across_A": "The shortest distance between an atom of the substrate and one of the film.", "contact_potential_eV": "The film's work function less the substrate's, on the bare faces that join."}, "search": ["the learned potential PET-MAD, with D3's dispersion, relaxed 32 placings, and has a work of separation of 0.26 J/m² for this one", "HfTe₃ ends, before relaxing and in one cell of its face, in Te₂, Hf at 1.7 Å, Te at 2.8 Å", "NbSe₃ ends, before relaxing and in one cell of its face, in Se, Se₄ at 0.9 Å, Se at 1.5 Å, Nb₂ at 2.1 Å"], "other_endings": [], "bonding": "shortest distance across 3.44 Å (Se–Te, the film's atom first); contacts within 1.17 times their covalent radii and 0.7 Å of both atoms' shortest: none", "structure": {"cell_A": [[3.93, 5.902, 0.0], [-11.791, 11.803, 0.0], [0.0, 0.0, 50.4]], "symbols": "Te Te Hf Te Te Hf Te Te Te Te Hf Te Te Hf Te Te Te Te Hf Te Te Hf Te Te Te Te Hf Te Te Hf Te Te Te Te Hf Te Te Hf Te Te Te Te Hf Te Te Hf Te Te Te Te Hf Te Te Hf Te Te Te Te Hf Te Te Hf Te Te Te Te Hf Te Te Hf Te Te Te Te Hf Te Te Hf Te Te Se Se Se Se Se Se Nb Nb Nb Se Se Se Se Se Se Nb Nb Nb Se Se Se Se Se Se Se Se Se Se Se Se Nb Nb Nb Se Se Se Se Se Se Nb Nb Nb Se Se Se Se Se Se Se Se Se Se Se Se Nb Nb Nb Se Se Se Se Se Se Nb Nb Nb Se Se Se Se Se Se Se Se Se Se Se Se Nb Nb Nb Se Se Se Se Se Se Nb Nb Nb Se Se Se Se Se Se", "substrate_atoms": 80, "positions_from_the_learned_potential_A": [[-6.87, 12.7, 6.8], [-6.88, 15.53, 6.83], [-4.91, 14.11, 8.48], [-8.84, 11.16, 9.64], [-6.88, 14.1, 10.67], [-10.81, 11.16, 11.82], [-8.84, 9.74, 13.46], [-4.91, 12.55, 13.52], [-6.88, 14.13, 16.86], [-10.81, 11.04, 16.91], [-8.84, 9.62, 18.56], [-4.92, 12.57, 19.72], [-6.88, 15.51, 20.75], [-6.88, 12.58, 21.93], [-8.84, 11.13, 23.56], [-4.9, 13.97, 23.61], [-2.94, 6.8, 6.8], [-2.95, 9.63, 6.83], [-0.98, 8.21, 8.48], [-4.91, 5.26, 9.64], [-2.95, 8.2, 10.67], [-2.95, 11.16, 11.82], [-0.98, 9.74, 13.46], [-0.98, 6.65, 13.52], [-2.95, 8.23, 16.86], [-2.95, 11.04, 16.91], [-0.98, 9.62, 18.56], [-1.0, 6.67, 19.7], [-2.95, 9.61, 20.75], [-2.95, 6.68, 21.9], [-4.91, 5.24, 23.57], [-0.97, 8.08, 23.58], [-2.94, 12.7, 6.8], [-6.88, 9.63, 6.83], [-4.91, 8.21, 8.48], [-4.91, 11.16, 9.64], [-6.88, 8.2, 10.67], [-6.88, 11.16, 11.82], [-4.91, 9.74, 13.46], [-4.91, 6.65, 13.52], [-6.88, 8.23, 16.86], [-6.88, 11.04, 16.91], [-4.91, 9.62, 18.56], [-4.92, 6.67, 19.72], [-6.88, 9.61, 20.75], [-2.95, 12.57, 21.92], [-4.92, 11.14, 23.58], [-4.91, 8.08, 23.57], [-10.8, 12.7, 6.8], [0.98, 3.73, 6.83], [-8.84, 14.11, 8.48], [2.95, 5.26, 9.64], [0.98, 2.3, 10.67], [0.98, 5.26, 11.82], [-8.84, 15.64, 13.46], [-8.84, 12.55, 13.52], [0.98, 2.32, 16.86], [0.98, 5.14, 16.91], [-8.84, 15.52, 18.56], [-8.83, 12.57, 19.71], [0.99, 3.71, 20.73], [-10.78, 12.55, 21.88], [2.96, 5.22, 23.54], [-8.86, 13.97, 23.62], [0.99, 6.8, 6.8], [-2.95, 3.73, 6.83], [-0.98, 2.3, 8.48], [-0.98, 5.26, 9.64], [0.98, 8.2, 10.67], [-2.95, 5.26, 11.82], [-0.98, 3.84, 13.46], [2.95, 6.65, 13.52], [0.98, 8.23, 16.86], [-2.95, 5.14, 16.91], [-0.98, 3.72, 18.56], [2.95, 6.66, 19.7], [-2.96, 3.71, 20.73], [0.96, 6.64, 21.87], [-0.99, 5.23, 23.54], [-0.99, 2.19, 23.43], [-10.02, 11.79, 43.6], [-0.02, 7.5, 42.79], [-2.5, 9.1, 42.8], [0.5, 2.93, 42.63], [-4.5, 10.41, 42.56], [-8.47, 10.78, 42.14], [-9.12, 13.33, 41.62], [-1.83, 2.33, 41.44], [-4.37, 8.2, 41.1], [-2.16, 6.77, 40.27], [-11.22, 12.6, 40.2], [-6.51, 9.58, 39.96], [-0.92, 3.85, 39.46], [-8.0, 12.62, 39.21], [-3.3, 9.62, 39.15], [-1.08, 8.18, 38.33], [-5.62, 11.1, 37.98], [-10.11, 11.9, 37.8], [1.01, 2.63, 37.34], [-0.94, 5.99, 36.86], [-7.95, 10.5, 36.76], [-2.95, 7.27, 36.62], [-5.46, 8.9, 36.6], [-9.27, 13.47, 35.81], [-1.1, 1.84, 34.27], [-2.95, 9.38, 33.47], [-5.44, 10.99, 33.46], [-0.46, 7.77, 33.32], [-7.45, 12.27, 33.21], [0.41, 0.89, 32.74], [-0.25, 3.42, 32.28], [-2.79, 7.16, 32.1], [-7.31, 10.08, 31.74], [-5.09, 8.65, 30.92], [-2.36, 2.69, 30.88], [-9.43, 11.45, 30.6], [-1.89, 8.68, 30.12], [0.86, 2.72, 29.89], [-6.23, 11.49, 29.8], [-4.02, 10.06, 28.97], [-8.52, 12.97, 28.61], [-1.25, 1.96, 28.48], [0.07, 7.5, 28.0], [-3.88, 7.85, 27.51], [-10.86, 12.37, 27.44], [-5.88, 9.16, 27.26], [-8.36, 10.75, 27.26], [-0.26, 3.48, 26.57], [-8.05, 14.74, 43.6], [-1.98, 4.55, 42.79], [-4.47, 6.15, 42.8], [2.47, 5.88, 42.63], [-6.47, 7.46, 42.56], [-6.51, 13.73, 42.14], [-7.15, 16.28, 41.62], [0.13, 5.28, 41.44], [-2.41, 11.15, 41.1], [-0.19, 9.72, 40.27], [-9.25, 15.55, 40.2], [-4.55, 12.53, 39.96], [1.04, 6.8, 39.46], [-6.04, 15.57, 39.21], [-5.27, 6.67, 39.15], [-3.04, 5.23, 38.33], [-7.58, 8.15, 37.98], [-8.15, 14.85, 37.8], [2.98, 5.58, 37.34], [-2.91, 3.04, 36.86], [-5.99, 13.46, 36.76], [-0.99, 10.22, 36.62], [-3.49, 11.85, 36.6], [-7.3, 16.42, 35.81], [0.87, 4.79, 34.27], [-4.91, 6.43, 33.47], [-7.4, 8.04, 33.46], [-2.42, 4.82, 33.32], [-5.48, 15.22, 33.21], [2.38, 3.84, 32.74], [1.72, 6.37, 32.28], [-0.83, 10.12, 32.1], [-5.35, 13.03, 31.74], [-3.12, 11.6, 30.92], [-0.4, 5.64, 30.88], [-7.46, 14.41, 30.59], [-3.85, 5.73, 30.11], [2.84, 5.66, 29.9], [-8.19, 8.54, 29.8], [-5.98, 7.11, 28.97], [-6.54, 15.92, 28.61], [0.74, 4.96, 28.49], [-1.86, 4.52, 27.93], [-1.92, 10.8, 27.51], [-8.88, 15.34, 27.46], [-3.92, 12.12, 27.27], [-6.41, 13.7, 27.25], [1.57, 6.49, 26.49]], "relaxed_positions_A": [[-6.87, 12.7, 6.8], [-6.88, 15.53, 6.83], [-4.91, 14.11, 8.48], [-8.84, 11.16, 9.64], [-6.88, 14.1, 10.67], [-10.81, 11.16, 11.82], [-8.84, 9.74, 13.46], [-4.91, 12.55, 13.52], [-6.88, 14.13, 16.86], [-10.81, 11.04, 16.91], [-8.84, 9.62, 18.56], [-4.91, 12.57, 19.73], [-6.87, 15.51, 20.76], [-6.88, 12.58, 21.94], [-8.85, 11.14, 23.57], [-4.9, 13.99, 23.63], [-2.94, 6.8, 6.8], [-2.95, 9.63, 6.83], [-0.98, 8.21, 8.48], [-4.91, 5.26, 9.64], [-2.95, 8.2, 10.67], [-2.95, 11.16, 11.82], [-0.98, 9.74, 13.46], [-0.98, 6.65, 13.52], [-2.95, 8.23, 16.86], [-2.95, 11.04, 16.91], [-0.98, 9.62, 18.56], [-1.0, 6.68, 19.71], [-2.95, 9.62, 20.77], [-2.95, 6.68, 21.92], [-4.91, 5.25, 23.61], [-0.97, 8.08, 23.62], [-2.94, 12.7, 6.8], [-6.88, 9.63, 6.83], [-4.91, 8.21, 8.48], [-4.91, 11.16, 9.64], [-6.88, 8.2, 10.67], [-6.88, 11.16, 11.82], [-4.91, 9.74, 13.46], [-4.91, 6.65, 13.52], [-6.88, 8.23, 16.86], [-6.88, 11.04, 16.91], [-4.91, 9.62, 18.56], [-4.92, 6.67, 19.72], [-6.88, 9.61, 20.77], [-2.95, 12.57, 21.94], [-4.93, 11.15, 23.62], [-4.91, 8.09, 23.6], [-10.8, 12.7, 6.8], [0.98, 3.73, 6.83], [-8.84, 14.11, 8.48], [2.95, 5.26, 9.64], [0.98, 2.3, 10.67], [0.98, 5.26, 11.82], [-8.84, 15.64, 13.46], [-8.84, 12.55, 13.52], [0.98, 2.32, 16.86], [0.98, 5.14, 16.91], [-8.84, 15.52, 18.56], [-8.82, 12.57, 19.71], [0.99, 3.71, 20.75], [-10.78, 12.55, 21.89], [2.96, 5.22, 23.57], [-8.85, 13.98, 23.64], [0.99, 6.8, 6.8], [-2.95, 3.73, 6.83], [-0.98, 2.3, 8.48], [-0.98, 5.26, 9.64], [0.98, 8.2, 10.67], [-2.95, 5.26, 11.82], [-0.98, 3.84, 13.46], [2.95, 6.65, 13.52], [0.98, 8.23, 16.86], [-2.95, 5.14, 16.91], [-0.98, 3.72, 18.56], [2.95, 6.66, 19.7], [-2.96, 3.72, 20.75], [0.97, 6.65, 21.89], [-0.99, 5.24, 23.55], [-0.99, 2.18, 23.45], [-10.02, 11.8, 43.61], [-0.01, 7.52, 42.81], [-2.5, 9.11, 42.82], [0.5, 2.94, 42.64], [-4.5, 10.42, 42.57], [-8.47, 10.79, 42.15], [-9.11, 13.34, 41.63], [-1.83, 2.35, 41.46], [-4.37, 8.21, 41.11], [-2.16, 6.78, 40.28], [-11.22, 12.61, 40.22], [-6.51, 9.59, 39.97], [-0.92, 3.86, 39.47], [-8.0, 12.63, 39.22], [-3.3, 9.63, 39.16], [-1.08, 8.19, 38.35], [-5.61, 11.11, 37.99], [-10.11, 11.91, 37.81], [1.02, 2.64, 37.36], [-0.94, 6.01, 36.87], [-7.95, 10.52, 36.77], [-2.95, 7.28, 36.63], [-5.46, 8.91, 36.62], [-9.26, 13.49, 35.82], [-1.1, 1.86, 34.28], [-2.95, 9.39, 33.49], [-5.43, 11.0, 33.47], [-0.45, 7.78, 33.33], [-7.45, 12.28, 33.22], [0.42, 0.9, 32.75], [-0.24, 3.43, 32.29], [-2.79, 7.18, 32.11], [-7.31, 10.09, 31.76], [-5.1, 8.66, 30.92], [-2.35, 2.7, 30.86], [-9.42, 11.46, 30.62], [-1.9, 8.7, 30.12], [0.86, 2.73, 29.9], [-6.23, 11.51, 29.8], [-4.03, 10.08, 28.93], [-8.5, 12.97, 28.64], [-1.24, 1.97, 28.45], [0.09, 7.5, 28.0], [-3.88, 7.86, 27.5], [-10.83, 12.36, 27.42], [-5.93, 9.21, 27.26], [-8.34, 10.75, 27.25], [-0.24, 3.48, 26.55], [-8.05, 14.75, 43.61], [-1.98, 4.56, 42.81], [-4.47, 6.16, 42.82], [2.47, 5.89, 42.64], [-6.47, 7.47, 42.57], [-6.51, 13.74, 42.15], [-7.15, 16.29, 41.63], [0.13, 5.3, 41.46], [-2.4, 11.16, 41.11], [-0.19, 9.73, 40.28], [-9.25, 15.56, 40.22], [-4.55, 12.55, 39.97], [1.05, 6.81, 39.47], [-6.03, 15.59, 39.22], [-5.26, 6.68, 39.16], [-3.04, 5.24, 38.35], [-7.58, 8.16, 37.99], [-8.15, 14.86, 37.81], [2.98, 5.59, 37.36], [-2.91, 3.06, 36.87], [-5.98, 13.47, 36.77], [-0.99, 10.23, 36.63], [-3.49, 11.86, 36.62], [-7.3, 16.44, 35.82], [0.87, 4.81, 34.28], [-4.91, 6.44, 33.49], [-7.4, 8.05, 33.47], [-2.42, 4.83, 33.33], [-5.48, 15.23, 33.22], [2.38, 3.85, 32.75], [1.72, 6.38, 32.29], [-0.82, 10.13, 32.11], [-5.34, 13.04, 31.76], [-3.13, 11.61, 30.91], [-0.39, 5.66, 30.87], [-7.46, 14.41, 30.62], [-3.85, 5.74, 30.11], [2.84, 5.68, 29.91], [-8.19, 8.55, 29.8], [-5.99, 7.13, 28.93], [-6.53, 15.92, 28.63], [0.75, 4.96, 28.47], [-1.85, 4.53, 27.93], [-1.92, 10.8, 27.51], [-8.86, 15.34, 27.44], [-3.96, 12.16, 27.26], [-6.39, 13.7, 27.24], [1.61, 6.48, 26.47]], "largest_force_eV_per_A": 0.022}, "run_times": ["structure search with the learned potential PET-MAD and D3 (176 atoms): 199 s on 16 vCPUs (AMD EPYC).", "r²SCAN+rVV10 relaxation of a slab in our DFT code, 3 runs (80 to 176 atoms): 57 to 1,008 s each on 16 vCPUs (AMD EPYC, Intel Xeon).", "r²SCAN+rVV10 single point of a slab in our DFT code (176 atoms): 381 s on 60 vCPUs (AMD EPYC).", "r²SCAN+rVV10 single point of a slab in our DFT code, 2 runs (80 to 96 atoms): 140 to 197 s each on 16 vCPUs (Intel Xeon)."]}